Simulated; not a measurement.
{"formula": "C12H16Cu3N16O2", "space_group": "C2/m", "property": "band gap", "method": {"name": "HSE06, without phonons or spin–orbit coupling", "program": "dft", "known_error": "In our tests on nine magnetic oxides of copper, HSE06's gap was always wider than the measured one, by 1.4 eV on average."}, "notes": ["Whether the gap is direct is judged in the zone of the magnetic cell, which is twice as large as the crystal's primitive cell and folds its bands.", "Excitations within a partly filled d shell can absorb light far below this gap.", "The remaining notes are on the crystal's structure and ground state.", "r²SCAN+rVV10 can choose the wrong magnetic order, or give one to a crystal that really has none."], "structure": {"cell": {"a": 7.525, "b": 17.185, "c": 7.655, "beta": 110.91}, "sites": [["Cu", "2a", 0, 0, 0], ["Cu", "4h", 0, 0.2693, 0.5], ["C", "8j", 0.0242, 0.1389, 0.7694], ["C", "8j", 0.1899, 0.4324, 0.2334], ["C", "8j", 0.2349, 0.1385, 0.8351], ["O", "4i", 0.266, 0, 0.8504], ["N", "8j", 0.0846, 0.0853, 0.19], ["N", "8j", 0.0865, 0.1923, 0.3441], ["N", "8j", 0.2328, 0.3295, 0.6306], ["N", "8j", 0.2344, 0.3939, 0.7221], ["H", "8j", 0.0363, 0.4283, 0.2], ["H", "8j", 0.2054, 0.3598, 0.012], ["H", "8j", 0.2184, 0.3094, 0.2181], ["H", "8j", 0.2566, 0.4373, 0.3863]], "relaxed_in": "r²SCAN+rVV10", "starting_structure": "a measured one from the Crystallography Open Database"}, "values": {"band_gap_eV": 2.53, "gap_type": "direct", "least_direct_gap_eV": 2.53, "sizes_of_the_largest_moments_within_atomic_spheres_μB": {"Cu": 0.73}}, "ground_state": {"method": "r²SCAN+rVV10", "program": "dft", "energy_above_hull_meV_per_atom": 281, "band_gap_eV": 0.66, "magnetic_order": "antiferromagnetic"}, "notes_on_the_results": {"notes": ["The remaining notes are on the crystal's structure and ground state.", "The spins lie 7.5 Å or more apart and hardly couple, so they would be paramagnetic at all but the lowest temperatures."]}, "run_times": {"this_property": ["HSE06 single point with band energies (98 atoms, 5 k-points, bands at 7 k-points, spin-polarised): 1.7 min on 32 vCPUs (AMD EPYC)."]}}